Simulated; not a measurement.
{"formula": "Ba(SCN)Cl", "space_group": "P2_1/m", "property": "Bader charges", "method": {"name": "r²SCAN, with Bader's analysis of the density", "program": "our DFT code", "known_error": "In our tests on over 100 crystals, our DFT code's and VASP's mean charges of an element differed by 0.01 e in the median, and by about 0.3 e at most, in perchlorates, where our DFT code's match a calculation with all the electrons."}, "notes": ["A Bader charge is not an oxidation state: in a salt it's usually smaller, and in an alloy it also counts how the atoms share the space.", "Our own script averages the atoms' charges, and gives any maximum of the density on a bond between two like atoms of a non-metal or metalloid to those atoms.", "The remaining notes are on the crystal's structure and ground state.", "The gap in r²SCAN is typically 20 to 30% too narrow, by our tests."], "structure": {"cell": {"a": 5.885, "b": 4.647, "c": 8.723, "beta": 99.24}, "sites": [["Ba", "2e", 0.2101, 0.25, 0.3007], ["C", "2e", 0.3965, 0.25, 0.8461], ["N", "2e", 0.5806, 0.25, 0.8102], ["S", "2e", 0.1413, 0.25, 0.8959], ["Cl", "2e", 0.7472, 0.25, 0.4494]], "relaxed_in": "r²SCAN", "starting_structure": "a measured one from the Crystallography Open Database"}, "values": {"mean_charges_e": {"Ba": 1.63, "C": 0.55, "N": -1.46, "S": 0.09, "Cl": -0.81}, "mean_basin_volumes_Å3": {"Ba": 26.2, "C": 11.3, "N": 19.3, "S": 28.5, "Cl": 32.1}}, "ground_state": {"method": "r²SCAN", "program": "our DFT code", "energy_above_hull_meV_per_atom": 80, "magnetic_order": "none"}, "run_times": {"this_property": ["Our DFT code, r²SCAN single point with Bader charges (10 atoms, 160 k-points): 16 s on 4 vCPUs (AMD EPYC)."]}}